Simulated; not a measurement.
{"formula": "Hf2Ru3Sb2", "space_group": "R3m", "property": "Mössbauer parameters", "of": {"nucleus": "99Ru"}, "method": {"name": "r²SCAN", "program": "dft", "known_error": "In our tests its isomer shifts missed 11 measured ones by 0.06 mm/s on average, of a range of 1.9."}, "notes": ["The parameters are for atoms at rest. Velocities are for the γ ray of 89.4 keV. The coupling is eQVzz, for the excited level's tabulated quadrupole moment Q of +231 mb (Stone, IAEA, INDC(NDS)-0833, 2021). A site's number counts its element's sites in the structure's order.", "The isomer shift is against Ru metal, from the density at the nucleus by a straight line that is fitted to the measured shifts of 11 sites. Four of those are complex ions, which we calculated in salts of our own choice. We haven't compared this nucleus's calculated couplings with measured ones.", "Spin–orbit coupling is left out, which can move the gradients at and beside Hf and Sb. In our tests it moved some heavy elements' by next to nothing, and Bi's in Bi₂Se₃ by over half."], "caution": "The crystal's structure or ground state is in some doubt; see the notes after the results.", "structure": {"cell": {"a": 4.481, "c": 21.853}, "sites": [["Hf", "3a", 0, 0, 0], ["Hf", "3a", 0, 0, 0.4928], ["Ru", "3a", 0, 0, 0.1245], ["Ru", "3a", 0, 0, 0.6189], ["Ru", "3a", 0, 0, 0.8731], ["Sb", "3a", 0, 0, 0.2517], ["Sb", "3a", 0, 0, 0.7433]], "relaxed_in": "r²SCAN", "starting_structure": "a calculated one from the Open Quantum Materials Database"}, "values": {"sites": {"Ru1": {"isomer_shift_mm_per_s": -0.45, "quadrupole_coupling_mm_per_s": 0.39, "Vzz_1e21_V_per_m2": 5.01, "asymmetry": 0, "Vzz_axis": "along c (along its bonds to Hf and Sb)"}, "Ru2": {"isomer_shift_mm_per_s": -0.44, "quadrupole_coupling_mm_per_s": -0.2, "Vzz_1e21_V_per_m2": -2.63, "asymmetry": 0, "Vzz_axis": "along c (along its bonds to Hf and Sb)"}, "Ru3": {"isomer_shift_mm_per_s": -0.66, "quadrupole_coupling_mm_per_s": -0.05, "Vzz_1e21_V_per_m2": -0.7, "asymmetry": 0, "Vzz_axis": "along c (along its bonds to Hf and Sb)"}}, "mean_isomer_shift_mm_per_s": -0.51}, "ground_state": {"method": "r²SCAN", "program": "dft", "energy_above_hull_meV_per_atom": 0, "magnetic_order": "none"}, "notes_on_the_results": {"notes": ["By Löwdin's projections, Ru1's d orbitals hold 7.60 electrons, and dxy + dx²−y² − (dxz + dyz)/2 − dz² is +0.14, with z along the axis of Vzz; Ru2's d orbitals hold 7.62 electrons, and dxy + dx²−y² − (dxz + dyz)/2 − dz² is −0.07, with z along the axis of Vzz; Ru3's d orbitals hold 7.58 electrons, and dxy + dx²−y² − (dxz + dyz)/2 − dz² is −0.04, with z along the axis of Vzz. These counts move charge from anions to cations, so they compare only between sites with like neighbours, and to about 0.03 electron. A positive imbalance makes Vzz more positive, but uneven p orbitals, which aren't counted, often outweigh it.", "The remaining notes are on the crystal's structure and ground state.", "Without spin–orbit coupling, a narrow gap in r²SCAN of a compound of Sb, Te, Hg or Tl can be too wide as well as too narrow."]}, "run_times": {"this_property": ["r²SCAN single point with electric field gradients (7 atoms, 338 k-points): 19 s on 4 vCPUs (AMD EPYC).", "r²SCAN single point (7 atoms, 338 k-points): 23 s on 4 vCPUs (AMD EPYC).", "Together these used 2.8 vCPU-minutes."]}}